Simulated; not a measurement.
{"title": "Selective deposition: HfCl₄ [hafnium tetrachloride] on a layer of the inhibitor SiMe₂(NMe₂)₂ [bis(dimethylamino)dimethylsilane] on amorphous Ta₂O₅ with 4.7 OH per nm²", "layer": {"each_molecule_binds_by": "SiMe₂(NMe₂)₂ + H* → SiC₄H₁₂N* + C₂H₇N", "molecules_in_the_full_cell": 4, "molecules_per_nm2": 3.1, "note": "The layer is taken as given here, whether or not it would form and last at a process's temperature."}, "notation": "A star marks what is bound to the surface, and an inhibitor's group is written as its formula in square brackets.", "series": [{"series": "Selective deposition: HfCl₄ [hafnium tetrachloride] on a layer of SiMe₂(NMe₂)₂ [bis(dimethylamino)dimethylsilane] on each surface", "what_changes": "the surface"}, {"series": "Selective deposition: each precursor on a layer of SiMe₂(NMe₂)₂ [bis(dimethylamino)dimethylsilane] on amorphous Ta₂O₅ with 4.7 OH per nm²", "what_changes": "the precursor"}, {"series": "Selective deposition: HfCl₄ [hafnium tetrachloride] on a layer of each inhibitor on amorphous Ta₂O₅ with 4.7 OH per nm²", "what_changes": "the inhibitor"}], "method": {"slab": "The slab was cut from a glass that the learned potential PET-MAD-S 1.6 quenched from the melt, and that r²SCAN+rVV10 relaxed to zero stress. Its lower part is held, and carries three split water molecules. That potential placed the water, and annealed the slab, and r²SCAN+rVV10 then chose among several forms. Learned potentials proposed the layer's packing. For this record DFT relaxed all but the 49 held atoms of the slab's 170 (Ta₂₄Si₄C₁₆H₅₆N₄O₆₆), in a periodic cell of 11.13 by 11.42 Å at 92° (1.27 nm²) that is 32.5 Å high. Those atoms and that height are the full layer's.", "dft": "Plane-wave PAW DFT in our DFT code, with a cutoff of 540 eV (around which the plane waves fade out), the Γ point alone, Gaussian smearing of 0.01 eV and a dipole correction. Each gas is one molecule in a box, at the same cutoff. Structures were converged on r²SCAN+rVV10's own forces, to 0.05 eV/Å, or at worst 0.1, unless a doubt says otherwise, by our optimiser, in which a learned potential only chooses the next point. Each energy is then a single point with a search for lower electronic states, magnetic ones included. The values in HSE06-D3(BJ), optB88-vdW, rev-vdW-DF2 and ωB97M-V are such single points on r²SCAN+rVV10's structures, and not those methods' own minima or saddles. VASP 6.6.1 repeated r²SCAN+rVV10's single points, with its own PAW datasets and a cutoff of 600 eV.", "search": "The structures were proposed by the potential PET-MAD (PET-MAD-S 1.6, learned from r²SCAN without spin), with D3(BJ) added. For binding, the whole precursor was dropped on the layer from up to 32 starts, and the lowest were briefly annealed with the layer. A reaction's own start counts as bound too, unless the potential's way in to it has a hump that would hinder it. A lower start behind such a hump is noted, or listed as a reaction if it binds by over 1.8 eV. Each search's energies count from the lowest, in DFT, of a few forms of the layer alone, among them any lower one that it had itself made. These reactions were searched, unless a note says otherwise: the sort that is fastest on the clean face and up to two others, at the roomiest places that the layer leaves, and the likeliest of a few sorts of attack on the inhibitor. For each, the precursor was lowered into the layer from up to 32 starts, held with its bonds half made, and annealed. The lowest structures were climbed to saddles, or scanned along those bonds. Where the top was low, the precursor was also drawn back out by stages, to look for a higher point on its way in. DFT then converged the best path's top and its products, but didn't follow the path between them. A saddle has a negative curvature in DFT along the reacting bonds, and may have soft unstable motions besides. Where none was reached, the top is a structure that springs held, without the springs' energy, which can lie above or below the true saddle. Where the way in has a top too, the values are for the one whose free energy at 500 K is estimated to be higher, and each rate takes whichever is higher by its own method and temperature. One search or more was repeated with springs that keep the face's reacting atoms or the attacked inhibitor in place, as its first path had strayed. That can also bar a real path, such as one that pulls an atom out of the face. A second learned potential also annealed some of the best structures, and its structure is used where DFT found that clearly lower. Where that had lowered a saddle much, its products were also relaxed from there, and are given if they're clearly lower. A lower pose or path, or another reaction altogether, may exist.", "states": "All of these are r²SCAN+rVV10's, unless a key names another method. An atom's number is its place in the cell, and a bonded neighbour is any atom within about 1.3 times the sum of the covalent radii, which at a saddle can be a mere contact. Energies count from the surface before the step, with any arriving gas far away. A slab's gap and edges are those of the whole thin slab at its k-points, surface states and underside included, so they aren't the material's own. The dipole is the whole cell's, and is positive where its positive end is on top. The room above a site is the mean distance to the inhibitors' nearest heavy atom from points 1.5, 3 and 4.5 Å above it, each counted up to 6 Å. Positions are those of the precursor and the atoms that hold it, with the vacuum along +z.", "rates": "Rates are by transition-state theory, from each named method's energies on r²SCAN+rVV10's structures, with a value for each temperature. The spread is the range of the methods' logarithms. rev-vdW-DF2 and optB88-vdW are close kin, so their agreement shows little. Gases are ideal, with their translation, rigid rotation, symmetry number and spin. Calculated vibrations are r²SCAN+rVV10's harmonic ones, of the whole molecule and of the surface's light atoms that it engages. A small imaginary one counts as real, and any under 50 cm⁻¹ is raised to that. Estimated vibrations come from a rule of ours, which turns a gas's rigid motions into soft vibrations and is fitted to calculated ones, so their prefactors are only typical ones. On 919 calculated states, most of them outside that fit, it misses the free energy's thermal part by 12% on average (about 13-fold in a rate at 280 °C), and by far more with bulky ligands, so it's shifted to match a like calculated state where there is one. Every site is taken to cover 0.2 nm², to match the calculated one, to ignore its neighbours and to trap each molecule that strikes it while it's empty. Desorption follows from that by detailed balance. “At once” marks a constant over kT/h, about 10¹³ s⁻¹, where this theory fails and no spread is given. A reaction's rate is how fast an unreacted site is converted for good, if that were its only reaction. A product can fall back until its by-product leaves, or until a further step uses it up, which is assumed to take a second. Only the time that a site spends unreacted is counted, so a rate can exceed that step's. The rate includes the wait for a molecule, so it can't exceed the collisions, and methods that all reach that limit may still differ on the barrier. Tunnelling, other conformers and a weakly bound molecule's free gliding are left out, so the spread isn't the whole error. These are single steps on an ideal face, and not rates of growth."}, "known_errors": ["This method's transition states missed our check against measurements: r²SCAN+rVV10 put 18 of 19, mostly of small molecules on silicon and metals, lower against the gas than experiments do, and was off by 0.38 eV on average (76% of their mean size, or 3.7 decades in a rate at 250 °C), and rev-vdW-DF2 by 0.30 eV (59%). A second check judged r²SCAN+rVV10's mean errors by pass marks that we fixed beforehand. Its measurements are mostly of small molecules, and its desorptions mostly of weakly bound ones, near 200 K. The 55 free-energy barriers to desorption from metals were 22% off, mostly too high, which passes, but is no better than guessing one value for all (rev-vdW-DF2 was 30% off, mostly too low, and misses). Without Au and Ag r²SCAN+rVV10's error is 32%, which would miss. The 31 on bare oxides and graphite were 18% off, which passes (rev-vdW-DF2 was 29% off, and misses). The 20 prefactors of desorption were 1.5 decades off, mostly too high, which only just passes, but is no better than guessing one value for all. The 16 free-energy barriers to a first reaction on metals were 26% off, mostly too low, which misses (rev-vdW-DF2 was 26% off, mostly too low, and misses). The 14 free-energy barriers to a layer's decomposition on metals were 51% off, mostly too high, which misses, and is no better than guessing one value for all (rev-vdW-DF2 was 50% off, and misses). The worst was four times too high, in a perfect layer that left its fragments no free site, and 3 more layers gave no value. The 10 chances that a precursor reacts at a collision were 4.2 decades off, too high in 8, which misses, and is no better than guessing one value for all (rev-vdW-DF2 was 4.0 decades off, too high in 8, and misses). About half of those references are our estimates from the dose that saturates a face, whereas the calculation is for its best site. The 12 chances that H₂ or CH₄ reacts at a collision with a metal were 1.6 decades off, too high in 12, which passes (rev-vdW-DF2 was 1.0 decades off, too high in 10, and passes). The 43 full layers' densities were 27% off, which misses. On metals the outcome was right for 42 of 43 molecules that react on heating, and 18 of 27 that leave whole, which misses. Another 5 of its slowest cases hadn't ended. No rate was checked for a precursor of Mo, Ru or Hf, on a native oxide, or for any precursor on a layer.", "The layer is one packing in a small periodic cell, on an ideal slab, and a missing molecule repeats in every cell. A real layer has a range of gaps, and boundaries and dirt, and can spread aside to make room. A co-reactant can also change it, as by hydrolysing a silane's remaining ligands. So these numbers don't say whether a real film grows. No barrier in a layer has been checked against a measurement.", "Forty cases on layers were searched again, from another seed and with twice the effort. In r²SCAN+rVV10, 76 bound states moved by 0.06 eV on average (5% of the binding), and three were lower by 0.2 to 0.9 eV. 126 reactions' tops moved by 0.15 eV (13% of their mean distance from the gas's level): 12 were lower by 0.2 to 1.3 eV, and 14 higher by 0.2 to 1.0. So the fastest rate at 250 °C moved over a hundredfold on 17 of 75 faces. Both searches share their potentials and their rules for sites, and can miss the same path.", "Outside the rates, energies are electronic ones, extrapolated to no smearing, with no zero-point, thermal or entropy terms and no spin–orbit coupling. They hold for this slab and coverage, and the slab's size wasn't varied for this case.", "These are calculated steps on ideal slabs, and no forecast of whether or where a film grows, even where the methods agree. A rule that we built on such steps called 22 of 50 published cases of selective deposition rightly (44%), where always saying “no selectivity” gets 25.", "The Ta₂O₅ slab isn't in its lowest form. The values here count from the slab as it was prepared, unless they say otherwise."], "doubts": ["This is one patch of 1.3 nm² of one glass, whose sites differ from each other and from other patches'."], "on_the_full_layer": {"the_layer_alone": {"room_above_the_roomiest_site_Å": 2.5, "gap_eV": {"r²SCAN+rVV10": 2.24, "HSE06-D3(BJ)": 3.23}, "band_edges_from_the_vacuum_eV": {"r²SCAN+rVV10": {"highest_filled": -4.62, "lowest_empty": -2.38}, "HSE06-D3(BJ)": {"highest_filled": -5.25, "lowest_empty": -2.03}}, "dipole_e_Å": 0.69}, "binding": {"value": {"quantity": "adsorption energy of the whole precursor, which is negative where it binds", "eV": {"r²SCAN+rVV10": -0.44, "HSE06-D3(BJ)": -0.53, "optB88-vdW": -0.59, "rev-vdW-DF2": -0.39, "ωB97M-V": -0.49, "r²SCAN+rVV10 in VASP": -0.44}, "agreement": "The slab's 5 methods with dispersion agree on the sign, and span 0.20 eV, or 45% of r²SCAN+rVV10's value."}, "held_by": "no bond or hydrogen bond, going by distances", "shortest_distances_Å": {"its Hf to an inhibitor's H": 2.86}, "height_of_its_Hf_above_the_undisturbed_layer's_highest_heavy_atom_Å": 1.5, "bader_charge_of_the_bound_molecule_e": -0.01}, "reactions": [{"sort": "exchange of its Cl with the face's O–H", "equation": "O–H* + HfCl₄ → O–HfCl₃* + HCl", "outcome": "DFT converged a saddle. On the way in between the inhibitors, the potential found no hump that lay above both its own top of the reaction and a level 1.1 eV under the gas.", "doubts": ["Some of these results are doubtful; see the notes after them."], "values": [{"quantity": "energy of the saddle, from the layer and the gas apart", "eV": {"r²SCAN+rVV10": 0.79, "HSE06-D3(BJ)": 0.8, "optB88-vdW": 0.9, "rev-vdW-DF2": 1.19, "ωB97M-V": 0.59, "r²SCAN+rVV10 in VASP": 0.74}, "agreement": "The slab's 5 methods with dispersion agree on the sign, and span 0.60 eV, or 76% of r²SCAN+rVV10's value."}, {"quantity": "barrier, from the bound precursor to the saddle", "eV": {"r²SCAN+rVV10": 1.22, "HSE06-D3(BJ)": 1.33, "optB88-vdW": 1.49, "rev-vdW-DF2": 1.58, "ωB97M-V": 1.07, "r²SCAN+rVV10 in VASP": 1.19}, "agreement": "The slab's 5 methods with dispersion span 0.51 eV, or 42% of r²SCAN+rVV10's value."}, {"quantity": "that top less the same reaction's on the clean face, each from its own reactants apart, in its own cell and at its own best site, which needn't be the same one", "eV": {"r²SCAN+rVV10": 2.17, "HSE06-D3(BJ)": 2.36, "optB88-vdW": 2.24, "rev-vdW-DF2": 2.32, "ωB97M-V": 1.96}, "agreement": "The slab's 5 methods with dispersion agree on the sign, and span 0.40 eV, or 18% of r²SCAN+rVV10's value."}, {"quantity": "reaction energy with its last product in the gas, from the layer and the gas apart", "eV": {"r²SCAN+rVV10": 0.8, "HSE06-D3(BJ)": 0.75, "optB88-vdW": 0.9, "rev-vdW-DF2": 1.12, "ωB97M-V": 0.53, "r²SCAN+rVV10 in VASP": 0.76}, "agreement": "The slab's 5 methods with dispersion agree on the sign, and span 0.59 eV, or 74% of r²SCAN+rVV10's value."}], "states": [{"state": "the reaction's top", "energy_eV": 0.79, "lengths_Å": {"H98–Cl172": 1.4, "Hf171–O95": 2.08, "O95–H98": 1.46, "Hf171–Cl172": 2.72}, "height_of_its_Hf_above_the_undisturbed_layer's_highest_heavy_atom_Å": -3.9, "bonded_neighbours_Å": {"O95": "H96 1.02, Hf171 2.08, Ta76 2.26", "H98": "Cl172 1.40", "Hf171": "O95 2.08, Cl173 2.31, Cl175 2.36, Cl174 2.37, Cl172 2.72, N109 2.51", "Cl172": "H98 1.40, Hf171 2.72"}, "bader_charges_e": {"O95": -1.29, "H98": 0.46, "Hf171": 2.51, "Cl172": -0.49}, "gap_eV": {"r²SCAN+rVV10": 2.2, "HSE06-D3(BJ)": 3.2}, "dipole_e_Å": 0.53}, {"state": "the surface without what leaves", "energy_eV": 0.8, "lengths_Å": {"Hf171–O95": 1.96}, "height_of_its_Hf_above_the_undisturbed_layer's_highest_heavy_atom_Å": -4.0, "bonded_neighbours_Å": {"O95": "H96 1.01, Hf171 1.96, Ta76 2.29", "Hf171": "O95 1.96, Cl173 2.30, Cl175 2.36, Cl174 2.36, N109 2.48"}, "bader_charges_e": {"O95": -1.29, "Hf171": 2.5}, "gap_eV": {"r²SCAN+rVV10": 2.26, "HSE06-D3(BJ)": 3.26}, "dipole_e_Å": 0.59}], "positions_Å": {"the reaction's top": "Ta76 1.72 5.90 13.84; O95 2.41 5.42 15.94; H96 2.80 6.33 16.20; H98 3.68 4.78 16.29; N109 1.44 6.91 18.40; Hf171 1.70 4.52 17.68; Cl172 4.40 4.35 17.40; Cl173 -0.58 4.72 17.32; Cl174 2.09 3.92 19.93; Cl175 1.85 2.36 16.74"}, "notes_on_the_results": {"doubts": ["Its saddle wasn't followed down to the reactants and the products.", "In the learned potential its products didn't keep the equation's bonds while they lay together on the surface, so only their energy apart is given."]}}, {"sort": "an attack across the Si–O bond that anchors the inhibitor", "equation": "O–[C₄H₁₂NSi]* + HfCl₄ → O–HfCl₃* + [C₄H₁₂NSi]Cl"}], "not_searched": ["The clean face's reaction HfCl₄ → HfCl₃* + Cl* wasn't searched here."], "rates": {"celsius": [150, 250, 350], "gas_pressure_Pa": 10, "log10_collisions_with_a_site_per_second": [4.2, 4.1, 4.1], "the_whole_molecule": {"vibrations": "estimated", "entropy_of_adsorption_J_per_mol_K_at_250_C_and_1_bar": -164, "desorption": {"log10_rate_constant_per_second": {"r²SCAN+rVV10": [12.6, "at once", "at once"], "rev-vdW-DF2": ["at once", "at once", "at once"], "optB88-vdW": [10.8, 11.9, 12.6], "HSE06-D3(BJ)": [11.5, 12.5, "at once"], "ωB97M-V": [12.0, 12.9, "at once"]}}, "log10_share_of_sites_taken_if_it_did_not_react": {"r²SCAN+rVV10": [-8.5, -9.3, -9.8], "rev-vdW-DF2": [-9.0, -9.7, -10.1], "optB88-vdW": [-6.7, -7.8, -8.6], "HSE06-D3(BJ)": [-7.4, -8.4, -9.0], "ωB97M-V": [-7.8, -8.8, -9.4], "spread": [2.3, 1.9, 1.5]}}, "reactions": [{"equation": "O–H* + HfCl₄ → O–HfCl₃* + HCl", "vibrations": "calculated and estimated", "over_its_transition_state_from_the_bound_molecule": {"log10_prefactor_per_second_at_250_C": 10.8, "arrhenius_activation_energy_eV_at_250_C": {"r²SCAN+rVV10": 1.08, "rev-vdW-DF2": 1.44, "optB88-vdW": 1.35, "HSE06-D3(BJ)": 1.19, "ωB97M-V": 0.93}, "log10_rate_constant_per_second": {"r²SCAN+rVV10": [-2.1, 0.4, 2.0], "rev-vdW-DF2": [-6.4, -3.1, -0.9], "optB88-vdW": [-5.3, -2.2, -0.1], "HSE06-D3(BJ)": [-3.3, -0.6, 1.2], "ωB97M-V": [-0.3, 1.8, 3.2], "spread": [6.1, 4.9, 4.1]}}, "log10_chance_that_a_colliding_molecule_reacts_before_it_leaves": {"r²SCAN+rVV10": [-14.7, -13.0, -11.8], "rev-vdW-DF2": [-19.5, -16.9, -15.1], "optB88-vdW": [-16.1, -14.1, -12.7], "HSE06-D3(BJ)": [-14.9, -13.1, -11.9], "ωB97M-V": [-12.3, -11.1, -10.2], "spread": [7.2, 5.8, 4.9]}, "log10_rate_per_site_per_second_if_it_were_the_only_reaction": {"r²SCAN+rVV10": [-10.6, -8.9, -7.8], "rev-vdW-DF2": [-15.3, -12.8, -11.0], "optB88-vdW": [-11.9, -10.0, -8.7], "HSE06-D3(BJ)": [-10.7, -9.0, -7.9], "ωB97M-V": [-8.2, -7.0, -6.1], "spread": [7.1, 5.8, 4.9]}}, {"equation": "O–[C₄H₁₂NSi]* + HfCl₄ → O–HfCl₃* + [C₄H₁₂NSi]Cl, where the inhibitor's group is in square brackets", "vibrations": "estimated", "over_its_transition_state_from_the_bound_molecule": {"log10_prefactor_per_second_at_250_C": 10.8, "log10_rate_constant_per_second": {"r²SCAN+rVV10": [-7.9, -4.3, -1.9], "rev-vdW-DF2": [-10.9, -6.8, -3.9], "optB88-vdW": [-10.2, -6.2, -3.5], "HSE06-D3(BJ)": [-8.7, -5.0, -2.5], "ωB97M-V": [-4.6, -1.6, 0.4], "spread": [6.3, 5.2, 4.3]}}, "log10_rate_per_site_per_second_if_it_were_the_only_reaction": {"r²SCAN+rVV10": [-16.3, -13.6, -11.7], "rev-vdW-DF2": [-19.9, -16.4, -14.1], "optB88-vdW": [-16.9, -14.0, -12.0], "HSE06-D3(BJ)": [-16.1, -13.4, -11.5], "ωB97M-V": [-12.4, -10.4, -9.0], "spread": [7.5, 6.0, 5.1]}}]}}, "on_the_layer_with_one_molecule_missing": {"the_layer_alone": {"room_above_the_roomiest_site_Å": 3.6, "gap_eV": {"r²SCAN+rVV10": 2.24, "HSE06-D3(BJ)": 3.23}, "band_edges_from_the_vacuum_eV": {"r²SCAN+rVV10": {"highest_filled": -4.86, "lowest_empty": -2.61}, "HSE06-D3(BJ)": {"highest_filled": -5.49, "lowest_empty": -2.27}}, "dipole_e_Å": 0.54}, "binding": {"notes_on_the_results": {"doubts": ["No sound bound state of the whole precursor was found."]}}, "reactions": [{"sort": "exchange of its Cl with the face's O–H", "equation": "O–H* + HfCl₄ → O–HfCl₃* + HCl", "outcome": "DFT converged a saddle, which in the learned potential leads from the whole precursor to the products. On the way in between the inhibitors, the potential found no hump that lay above both its own top of the reaction and a level 1.1 eV under the gas.", "values": [{"quantity": "energy of the saddle, from the layer and the gas apart", "eV": {"r²SCAN+rVV10": -0.32, "HSE06-D3(BJ)": -0.37, "optB88-vdW": -0.43, "rev-vdW-DF2": -0.14, "ωB97M-V": -0.36, "r²SCAN+rVV10 in VASP": -0.36}, "agreement": "The slab's 5 methods with dispersion agree on the sign, and span 0.29 eV, or 91% of r²SCAN+rVV10's value."}, {"quantity": "that top less the same reaction's on the clean face, each from its own reactants apart, in its own cell and at its own best site, which needn't be the same one", "eV": {"r²SCAN+rVV10": 1.05, "HSE06-D3(BJ)": 1.18, "optB88-vdW": 0.9, "rev-vdW-DF2": 1.0, "ωB97M-V": 1.01}, "agreement": "The slab's 5 methods with dispersion agree on the sign, and span 0.28 eV, or 27% of r²SCAN+rVV10's value."}, {"quantity": "reaction energy with its last product in the gas, from the layer and the gas apart", "eV": {"r²SCAN+rVV10": -0.2, "HSE06-D3(BJ)": -0.4, "optB88-vdW": -0.32, "rev-vdW-DF2": -0.1, "ωB97M-V": -0.33, "r²SCAN+rVV10 in VASP": -0.21}, "agreement": "The slab's 5 methods with dispersion agree on the sign, and span 0.30 eV, or 150% of r²SCAN+rVV10's value."}], "states": [{"state": "the reaction's top", "energy_eV": -0.32, "lengths_Å": {"H97–Cl156": 1.39, "Hf154–O82": 1.99, "O82–H97": 1.48, "Hf154–Cl156": 2.78}, "height_of_its_Hf_above_the_undisturbed_layer's_highest_heavy_atom_Å": -2.2, "other_changes_among_the_surface's_own_bonds": "O95–H96 parted", "bonded_neighbours_Å": {"O82": "Ta72 1.94, Hf154 1.99", "H97": "Cl156 1.39", "Hf154": "O82 1.99, Cl157 2.30, Cl158 2.31, Cl155 2.35, Cl156 2.78", "Cl156": "H97 1.39, Hf154 2.78"}, "bader_charges_e": {"O82": -1.26, "H97": 0.46, "Hf154": 2.48, "Cl156": -0.49}, "gap_eV": {"r²SCAN+rVV10": 2.38, "HSE06-D3(BJ)": 3.38}, "dipole_e_Å": 0.55}, {"state": "the surface without what leaves", "energy_eV": -0.2, "lengths_Å": {"Hf154–O82": 1.89}, "height_of_its_Hf_above_the_undisturbed_layer's_highest_heavy_atom_Å": -2.5, "bonded_neighbours_Å": {"O82": "Hf154 1.89, Ta72 1.91", "Hf154": "O82 1.89, Cl155 2.31, Cl158 2.32, Cl157 2.33"}, "bader_charges_e": {"O82": -1.23, "Hf154": 2.47}, "gap_eV": {"r²SCAN+rVV10": 2.33, "HSE06-D3(BJ)": 3.34}, "dipole_e_Å": 0.5}], "positions_Å": {"the reaction's top": "Ta72 7.99 3.62 15.80; O82 8.60 4.20 17.54; H97 9.61 5.27 17.42; Hf154 9.15 4.04 19.45; Cl155 11.16 3.38 20.46; Cl156 10.66 5.91 18.06; Cl157 7.95 2.14 19.97; Cl158 8.09 5.69 20.68"}, "notes_on_the_results": {"doubts": ["In DFT its products didn't keep the equation's bonds while they lay together on the surface, so only their energy apart is given.", "Bonds that the equation doesn't show have changed in the reaction's top (H96–N110 formed), and its energy includes that."]}}, {"sort": "an attack across the Si–O bond that anchors the inhibitor", "equation": "O–[C₄H₁₂NSi]* + HfCl₄ → O–HfCl₃* + [C₄H₁₂NSi]Cl"}], "not_searched": ["The clean face's reaction HfCl₄ → HfCl₃* + Cl* wasn't searched here."], "rates": {"celsius": [150, 250, 350], "gas_pressure_Pa": 10, "log10_collisions_with_a_site_per_second": [4.2, 4.1, 4.1], "reactions": [{"equation": "O–H* + HfCl₄ → O–HfCl₃* + HCl", "vibrations": "calculated and estimated", "log10_chance_that_a_colliding_molecule_reacts_before_it_leaves": {"r²SCAN+rVV10": [-1.1, -1.8, -2.3], "rev-vdW-DF2": [-3.3, -3.6, -3.8], "optB88-vdW": [-0.2, -0.8, -1.4], "HSE06-D3(BJ)": [-0.6, -1.3, -1.9], "ωB97M-V": [-0.8, -1.5, -2.0], "spread": [3.1, 2.8, 2.4]}, "log10_rate_per_site_per_second_if_it_were_the_only_reaction": {"r²SCAN+rVV10": [3.0, 2.3, 1.8], "rev-vdW-DF2": [0.8, 0.5, 0.3], "optB88-vdW": [3.9, 3.3, 2.7], "HSE06-D3(BJ)": [3.5, 2.8, 2.2], "ωB97M-V": [3.4, 2.6, 2.1], "spread": [3.1, 2.8, 2.4]}}, {"equation": "O–[C₄H₁₂NSi]* + HfCl₄ → O–HfCl₃* + [C₄H₁₂NSi]Cl, where the inhibitor's group is in square brackets", "vibrations": "estimated", "log10_rate_per_site_per_second_if_it_were_the_only_reaction": {"r²SCAN+rVV10": [-9.8, -8.1, -6.9], "rev-vdW-DF2": [-12.8, -10.5, -8.9], "optB88-vdW": [-9.9, -8.2, -7.0], "HSE06-D3(BJ)": [-9.7, -8.0, -6.9], "ωB97M-V": [-6.5, -5.4, -4.7], "spread": [6.3, 5.1, 4.2]}}]}}, "run_times": ["annealing of the layer with the learned potential PET-MAD and D3(BJ), 2 runs (153 to 170 atoms): 742 to 758 s each on 16 vCPUs (AMD EPYC).", "search for the precursor's poses on the layer with the learned potential PET-MAD and D3(BJ), 2 runs (158 to 175 atoms): 671 to 693 s each on 16 vCPUs (AMD EPYC).", "search for the precursor's reaction in the layer with the learned potential PET-MAD and D3(BJ), 5 runs (158 to 175 atoms): 2,454 to 4,416 s each on 16 vCPUs (AMD EPYC, Intel Xeon).", "r²SCAN+rVV10 relaxation of a molecule in our DFT code, with the learned potential PET-MAD choosing the steps, 4 runs (2 to 19 atoms): 15 to 191 s each on 8 vCPUs (AMD EPYC, Intel Xeon).", "r²SCAN+rVV10 single point of a molecule in our DFT code, with a search for lower electronic states, 4 runs (2 to 19 atoms): 16 to 77 s each on 8 vCPUs (AMD EPYC, Intel Xeon).", "r²SCAN+rVV10 relaxation in our DFT code, with the learned potential PET-MAD choosing the steps, 18 runs (139 to 175 atoms): 41 to 301 s each on 16 vCPUs (AMD EPYC, Intel Xeon).", "anneals by molecular dynamics, and relaxations with a learned potential, and not DFT, 5 runs (158 to 175 atoms): 63 to 163 s each on one shared H100.", "r²SCAN+rVV10 single point in our DFT code, with a search for lower electronic states, 14 runs (139 to 175 atoms): 126 to 392 s each on 16 vCPUs (AMD EPYC, Intel Xeon).", "r²SCAN+rVV10 search for a saddle in our DFT code, with the learned potential PET-MAD choosing the steps, 6 runs (158 to 175 atoms): 132 to 764 s each on 16 vCPUs (AMD EPYC, Intel Xeon).", "rev-vdW-DF2 single point in our DFT code, with a search for lower electronic states, 2 runs (153 to 170 atoms): 61 to 80 s each on 16 vCPUs (AMD EPYC).", "optB88-vdW single point in our DFT code, with a search for lower electronic states, 2 runs (153 to 170 atoms): 70 to 85 s each on 16 vCPUs (AMD EPYC).", "HSE06-D3(BJ) single point in our DFT code, with a search for lower electronic states, 2 runs (153 to 170 atoms): 19 to 20 s each on one H200.", "ωB97M-V single point in our DFT code, with a search for lower electronic states (170 atoms): 1,879 s on 16 vCPUs (AMD EPYC).", "rev-vdW-DF2 single point of a molecule in our DFT code, with a search for lower electronic states, 4 runs (2 to 19 atoms): 15 to 119 s each on 8 vCPUs (AMD EPYC, Intel Xeon).", "optB88-vdW single point of a molecule in our DFT code, with a search for lower electronic states, 4 runs (2 to 19 atoms): 11 to 81 s each on 8 vCPUs (AMD EPYC, Intel Xeon).", "HSE06-D3(BJ) single point of a molecule in our DFT code, with a search for lower electronic states, 3 runs (2 to 19 atoms): 14 to 58 s each on 8 vCPUs (AMD EPYC, Intel Xeon).", "ωB97M-V single point of a molecule in our DFT code, with a search for lower electronic states, 3 runs (2 to 19 atoms): 35 to 434 s each on 8 vCPUs (AMD EPYC, Intel Xeon).", "HSE06-D3(BJ) single point of a molecule in our DFT code, with a search for lower electronic states (19 atoms): 66 s on 16 vCPUs (Intel Xeon).", "ωB97M-V single point of a molecule in our DFT code, with a search for lower electronic states (19 atoms): 89 s on 16 vCPUs (Intel Xeon).", "rev-vdW-DF2 single points on 6 structures in our DFT code, with a search for lower electronic states, 2 runs (158 to 175 atoms): 445 to 476 s each on 16 vCPUs (AMD EPYC).", "optB88-vdW single points on 6 structures in our DFT code, with a search for lower electronic states, 2 runs (158 to 175 atoms): 376 to 1,398 s each on 16 vCPUs (AMD EPYC, Intel Xeon).", "HSE06-D3(BJ) single points on 6 structures in our DFT code, with a search for lower electronic states (175 atoms): 3,360 s on 16 vCPUs (AMD EPYC).", "ωB97M-V single points on 6 structures in our DFT code, with a search for lower electronic states, 2 runs (158 to 175 atoms): 28,214 to 35,618 s each on 16 vCPUs (Intel Xeon).", "r²SCAN+rVV10 force constants by finite differences in our DFT code, 4 runs (153 to 175 atoms): 878 to 1,429 s each on 16 vCPUs (AMD EPYC, Intel Xeon).", "r²SCAN+rVV10 force constants by finite differences in our DFT code (5 atoms): 127 s on 8 vCPUs (AMD EPYC).", "ωB97M-V single point in our DFT code, with a search for lower electronic states (153 atoms): 51 s on one H100.", "HSE06-D3(BJ) single points on 6 structures in our DFT code, with a search for lower electronic states (158 atoms): 163 s on one H100."]}